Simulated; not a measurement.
{"formula": "NaMgInCl6", "space_group": "P-31c", "property": "electric field gradients and quadrupole couplings", "method": {"name": "r²SCAN+rVV10", "program": "dft", "known_error": "In our tests on 74 crystals, 83 quadrupole couplings of various elements lay typically 10% from the measured ones, and within 25% four times in five, though small ones can be far off."}, "notes": ["The gradients are for atoms at rest. Vzz is the tensor's principal value of largest size. A coupling is the size of eQVzz/h, for the isotope's tabulated quadrupole moment Q (Stone, IAEA, INDC(NDS)-0833, 2021).", "Spin–orbit coupling is left out, which can move the gradients at and beside In. In our tests it moved some heavy elements' by next to nothing, and Bi's in Bi₂Se₃ by over half.", "The remaining notes are on the crystal's structure and ground state.", "The gap of a halide in r²SCAN+rVV10 is typically 25 to 35% too narrow, by our tests."], "caution": "Some of these results are doubtful; see the notes after them.", "structure": {"cell": {"a": 6.422, "c": 12.085}, "sites": [["Na", "2b", 0, 0, 0], ["Mg", "2c", "1/3", "2/3", 0.25], ["In", "2d", "2/3", "1/3", 0.25], ["Cl", "12i", 0.0032, 0.3585, 0.1322]], "relaxed_in": "r²SCAN+rVV10", "starting_structure": "a calculated one from the Alexandria database"}, "values": {"sites": {"Na": {"Vzz_1e21_V_per_m2": -0.112, "asymmetry": 0.0, "isotope": "23Na", "quadrupole_coupling_size_MHz": 0.283, "highest_NQR_line_MHz": 0.141}, "Mg": {"Vzz_1e21_V_per_m2": 0.067, "asymmetry": 0.0, "isotope": "25Mg", "quadrupole_coupling_size_MHz": 0.321, "highest_NQR_line_MHz": 0.096}, "In": {"Vzz_1e21_V_per_m2": 0.8, "asymmetry": 0.0, "isotope": "115In", "quadrupole_coupling_size_MHz": 14.9, "highest_NQR_line_MHz": 2.48}, "Cl": {"Vzz_1e21_V_per_m2": 9.72, "asymmetry": 0.97, "isotope": "35Cl", "quadrupole_coupling_size_MHz": 19.2, "highest_NQR_line_MHz": 11.0}}}, "ground_state": {"method": "r²SCAN+rVV10", "program": "dft", "energy_above_hull_meV_per_atom": 0, "magnetic_order": "none"}, "notes_on_the_results": {"notes": ["By Löwdin's projections, Cl's p orbital along the axis of Vzz holds 1.73 electrons, and the two across it 1.93 each on average. These counts move charge from anions to cations, so they compare only between sites with like neighbours, and to about 0.03 electron. In our tests an imbalance of under 0.2 electron followed the gradient poorly.", "Where the asymmetry is near 1, Vzz's sign and axis say little."]}, "run_times": {"this_property": ["r²SCAN+rVV10 single point with electric field gradients (18 atoms, 108 k-points): 10 s on 16 vCPUs (Intel Xeon).", "r²SCAN+rVV10 single point (18 atoms, 108 k-points): 10 s on 16 vCPUs (Intel Xeon).", "Together these used 5.3 vCPU-minutes."]}}